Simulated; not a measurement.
{"formula": "Au4I3Cl", "space_group": "Cmm2", "property": "spin–orbit splittings at the band edges", "method": {"name": "r²SCAN with spin–orbit coupling", "program": "dft", "known_error": "In our tests on 11 semiconductors with no atom heavier than tellurium, r²SCAN's split-off energies were typically 5% under the measured ones (in Carrier and Wei, arXiv:cond-mat/0403409), while its gaps are usually too narrow, and its spin splittings have had only one test against measurement (Sakano et al., arXiv:1205.3005)."}, "notes": ["The bands, and so the gap, were made self-consistent with spin–orbit coupling, with no atom moved.", "Coordinates of k are in the reciprocal axes of the conventional cell.", "The remaining notes are on the crystal's structure and ground state.", "In our tests on compounds of Rh, Ir, Pd, Pt or Au with oxygen or a halogen, the gap in r²SCAN+rVV10 was typically 30 to 50% narrower than HSE06's, which may itself be too wide.", "With spin–orbit coupling a gap in r²SCAN+rVV10 is usually too narrow, so it needn't be nearer the real one than the gap without."], "structure": {"cell": {"a": 5.953, "b": 6.054, "c": 13.332}, "sites": [["Au", "4d", 0.2517, 0, 0], ["Au", "4e", 0, 0.2519, 0.4733], ["I", "2a", 0, 0, 0.1615], ["I", "2a", 0, 0, 0.6309], ["I", "2b", 0, 0.5, 0.8364], ["Cl", "2b", 0, 0.5, 0.3353]], "relaxed_in": "r²SCAN+rVV10", "starting_structure": "a calculated one from the Open Quantum Materials Database"}, "values": {"r²SCAN_gap_without_the_coupling_eV": 1.46, "r²SCAN_gap_with_the_coupling_eV": 1.33, "valence_top_at": "Γ", "conduction_bottom_at": "near k = (0.48, 0.49, 0)", "valence_spin_splitting_meV": 0, "valence_spin_splitting_coefficient_α_eV_Å": "under 0.05", "conduction_spin_splitting_meV": 9, "conduction_spin_splitting_coefficient_α_eV_Å": 0.24}, "ground_state": {"method": "r²SCAN+rVV10", "program": "dft", "energy_above_hull_meV_per_atom": 15, "magnetic_order": "none"}, "notes_on_the_results": {"notes": ["Without the coupling, neither edge is a threefold level that lies clear of the other bands, so no split-off energy is given.", "Spins at the valence edge: the band's two branches lie within 1 meV of each other. Near Γ they have no splitting that is linear in k, or one with a coefficient under 0.05 eV Å. The fit gives about 0.031, which is too small to be resolved here.", "Spins at the conduction edge: the band's two branches lie 8.8 meV apart. The edge lies 0.019 Å⁻¹ from the zone-boundary point k = (0.5, 0.5, 0), where time reversal makes them meet, and 2.1 meV lower than the band there. Near that point they part by 2αk, with a linear coefficient α of 0.24 eV Å roughly along [1 1 0], 0.12 roughly along [1 −1 0], and next to nothing at right angles to both. The spins circle round the point at right angles to k, in Rashba's pattern. Their component along any one axis makes up at most 79% of their squared length, with each direction of k weighted by its splitting squared. The points that are equivalent to it, or nearly, have other axes, and over them all the share is 60%. Rashba's pattern makes up 87% of the spins' squared length, with the same weights."]}, "run_times": {"this_property": ["r²SCAN single point, 2 runs (8 atoms): 12 s (36 k-points) and 28 s (216 k-points) on 4 vCPUs (Intel Xeon).", "r²SCAN single point with band energies, 2 runs (8 atoms, 36 k-points): 15 s (bands at 9 k-points) and 34 s (bands at 63 k-points) on 4 vCPUs (Intel Xeon).", "r²SCAN+SOC single point with band energies (8 atoms, 36 k-points, with a search for the band edges over many further k-points): 45 s on 16 vCPUs (Intel Xeon).", "Together these used 18 vCPU-minutes."]}}